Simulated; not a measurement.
{"material": "amorphous Hf₇₃Ba₂₇ oxynitride with 49% N", "nominal_atomic_percent": {"Ba": 11.3, "Hf": 30.55, "N": 28.49, "O": 29.66}, "how_its_cells_were_made": "The learned potential PET-MAD-S 1.6 cooled 6 melts of about 98 atoms (starting temperature 4500 K) at 99 to 300 K/ps, with its pressure corrected to DFT's, to 45% of their starting temperature, and then to 300 K in a few ps. VASP, in r²SCAN+rVV10 without spin, then relaxed each glass's atoms and volume at 0 K. Springs kept the hot anions from pairing. So fast a quench leaves more disorder than a real glass has, and the composition may really crystallise or unmix.", "cells": 6, "density": {"method": "The volume that VASP's r²SCAN+rVV10 gave after the learned potential's quench.", "known_error": "It was 4% from the measured density (root mean square) in 45 oxide glasses and dense films.", "g_per_cm3": 8.2}, "thermal_conductivity": {"method": "Calculated by the harmonic theory of Allen and Feldman, in r²SCAN+rVV10 without spin, by our plane-wave PAW DFT code. That relaxed each cell's atoms again at its volume, to 0.003 eV/Å, and found its force constants by perturbation theory, at 500 eV and Γ. They were interpolated to 4×4×4 wavevectors, with the long-ranged forces of the Born charges. A mode's diffusivity sums its couplings to the others by the heat flux, and we gave that sum's delta function a Gaussian's standard deviation of 0.92 to 0.96 meV, which is four spacings of the lower half of the modes. The modes have Bose–Einstein statistics, and the structure is frozen at every temperature. Anharmonicity, the long free paths of sound waves, any electrons' heat and a film's interfaces are left out.", "known_error": "It usually reads low, and it failed its check on films. For about 55 bulk oxide glasses at room temperature, it gave a median 0.8 of the measured value, and 0.65 to 1.1 for eight in ten. About a quarter of those were measured as diffusivities, which we multiplied by our own heat capacities. For 19 oxide and nitride films the median was 0.8 too, but that range was 0.5 to 1.6, and it predicted the changes between one laboratory's films no better than assuming none. In–Zn and In–Ga–Zn oxides read 0.45 to 0.75, and no oxide of Hf or Zr could be checked. Other temperatures are nearly unchecked, and the cold values can be much lower still, as Si₃N₄'s was at 100 K.", "numerical_tests": "In tests on three to fourteen oxide cells each, other k-points, a higher cutoff or HSE06 moved the value at 300 K by under 2%. Twice the atoms moved Al₂O₃'s by 2%, and SiO₂'s by −1 ± 8%. VASP's force constants, with our own sum, agreed within 3% in two cells.", "at_300_k_w_per_m_k": 0.597, "its_standard_error_over_the_cells": 0.009, "by_cell_at_300_k_w_per_m_k": {"1": 0.595, "2": 0.629, "3": 0.599, "4": 0.612, "5": 0.58, "6": 0.565}, "thermal_diffusivity_at_300_k_mm2_per_s": 0.291, "by_temperature_w_per_m_k": {"100 K": 0.341, "150 K": 0.436, "200 K": 0.507, "250 K": 0.559, "300 K": 0.597, "400 K": 0.644, "500 K": 0.67, "600 K": 0.685}}, "minimum_thermal_conductivity": {"method": "Cahill and Pohl's formula, for comparison, with the speeds of sound from Voigt's averages of VASP's r²SCAN+rVV10 elastic constants. For those a learned potential proposed how the ions follow a strain.", "known_error": "For about 75 oxides and nitrides, the value at 300 K was a median 1.0 times the measured one, and 0.7 to 1.6 for eight in ten. Such cells' Young's moduli average about a fifth under the measured ones, so the speeds are probably a tenth low.", "longitudinal_and_transverse_speeds_km_per_s": [4.1, 2.15], "at_300_k_w_per_m_k": 0.69, "at_high_temperature_w_per_m_k": 0.74}, "thermodynamics": {"method": "Our harmonic sums over the same r²SCAN+rVV10 modes of our DFT code, at constant volume.", "known_error": "They weren't checked against measurements. They leave out anharmonicity, expansion, the glass transition and the configurational entropy.", "heat_capacity_j_per_g_k": {"100 K": 0.124, "150 K": 0.17, "200 K": 0.205, "250 K": 0.231, "300 K": 0.25, "400 K": 0.274, "500 K": 0.287, "600 K": 0.295}, "vibrational_entropy_at_300_k_j_per_k_and_mole_of_atoms": 24.1, "zero_point_energy_mev_per_atom": 60.6}, "vibrations": {"method": "Our sums over the same harmonic r²SCAN+rVV10 modes and Allen–Feldman diffusivities of our DFT code, with the cells pooled. A participation ratio is 1 where all atoms share a mode's energy equally.", "known_error": "They weren't checked against measurements. In four cells of various glasses, VASP's wavenumbers agreed within about 5 cm⁻¹ (root mean square). So small a cell describes the lowest band poorly, and overstates a localised mode's participation ratio.", "columns": ["per cent of the modes", "their mean diffusivity in mm²/s", "per cent of the conductivity at 300 K", "their mean participation ratio at Γ", "per cent of the infrared intensity at Γ, by the Born charges of every cell"], "by_wavenumber_per_cm": {"0 to 50": [3.8, 0.587, 9.6, 0.17, 0.3], "50 to 100": [12.5, 0.401, 21.6, 0.25, 1.0], "100 to 150": [13.3, 0.322, 18.1, 0.28, 2.1], "150 to 200": [9.6, 0.234, 9.2, 0.3, 2.5], "200 to 250": [7.4, 0.17, 5.0, 0.26, 3.6], "250 to 300": [5.3, 0.185, 3.7, 0.22, 7.6], "300 to 350": [6.1, 0.264, 5.7, 0.25, 14.9], "350 to 400": [5.8, 0.275, 5.3, 0.24, 11.5], "400 to 450": [5.8, 0.264, 4.8, 0.23, 12.0], "450 to 500": [6.0, 0.252, 4.4, 0.22, 11.0], "500 to 550": [5.7, 0.251, 3.8, 0.21, 10.7], "550 to 600": [5.2, 0.26, 3.2, 0.21, 9.2], "600 to 650": [3.5, 0.28, 2.1, 0.2, 5.5], "650 to 700": [2.9, 0.277, 1.6, 0.2, 2.4], "700 to 750": [2.8, 0.258, 1.3, 0.17, 2.2], "750 to 800": [2.3, 0.116, 0.4, 0.11, 1.8], "800 to 850": [1.4, 0.065, 0.1, 0.06, 1.2], "850 to 900": [0.5, 0.028, 0.0, 0.03, 0.6]}}, "dielectric_response": {"method": "Perturbation theory in r²SCAN+rVV10 by our DFT code, on a shifted 2×2×2 mesh, with the ions' part from the harmonic modes at Γ. One soft mode can dominate that part in a cell, so these are medians over every cell.", "known_error": "These weren't themselves checked against measurements. In 356 oxide cells both constants were a median 2% above those of a method in VASP, whose static constant erred by about 25% against measured oxides. That one was 1.6 to 1.8 times too high for five of nine films with much La or Zr, and only 0.4 to 0.6 of the four highest measured constants, those of Nb₂O₅, SrTa₂O₆, LaLuO₃ and a bismuth borate.", "electronic_dielectric_constant": 5.14, "static_dielectric_constant": 21.6, "mean_born_charges_e": {"Ba": 2.83, "Hf": 4.39, "N": -3.1, "O": -2.61}}, "notes_on_the_results": {"remarks": ["1 of the 6 melts showed Bragg peaks at first, and ended amorphous only when cooled again, faster."]}, "run_times": ["r²SCAN+rVV10 relaxation, perturbation theory with a field and Allen–Feldman sums in our DFT code, 6 runs (98 to 100 atoms): 894 to 1,347 s each on 16 vCPUs (AMD EPYC, Intel Xeon)."]}